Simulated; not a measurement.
{"series": "On δ-ZnCl₂(100), one Zn atom takes one C₂H₅ after another", "what_changes": "their number", "about": "These values are gathered from the members' own records, and the series may have further members that aren't given here. A pair of members is compared in the methods that have both. The methods disagree on it if two put it in opposite orders, each by more than any stated margin, and it's otherwise too close to tell if one is within that margin. Signs are counted likewise. A percentage is null where the mean size is within the margin. Agreement between methods doesn't show that they're right.", "quantities": [{"quantity": "the energy to take up the last ligand from its acid, in eV", "methods_and_checks": ["A model of a step in thermal atomic layer etching. Materials and reagents are varied systematically, so this pair needn't be a known or workable etch. Each value is the energy of its equation's right side less the left, so a large positive one is a very unfavourable step. What isn't in square brackets is a gas. Each gas is the one written molecule, though some would condense or form dimers, as those of Al and Ga do strongly. Plane-wave PAW DFT, with no zero-point terms. Learned potentials proposed the structures, r²SCAN+rVV10 converged them, and any other method is a single point on those. RPBE has no dispersion term, so can put a state that dispersion binds, as it does a large adsorbed molecule, far too high. This sort missed our check against the temperatures at which chlorosilanes and TiCl₄ begin to etch fluoride powders, which tests only an order. Over 17 cases, the energy of an atom's whole removal from one flat face in r²SCAN+rVV10 put 28 of 38 like pairs (74%) in the measured order, where the mark was 75% and chance gives 50%. Those cases rest on seven slabs, and no other ligand or sort of surface was tested. With two or more ligands on the atom, one search alone can miss a far lower form. "], "members": [{"member": "1", "note": "[surface] + C₂H₆ → [Zn with 1 C₂H₅] + HCl.", "r²SCAN+rVV10": 2.22, "HSE06-D3(BJ)": 2.23, "rev-vdW-DF2": 2.1, "RPBE": 2.27, "ωB97M-V": 2.22}, {"member": "2", "note": "[Zn with 1 C₂H₅] + C₂H₆ → [Zn with 2 C₂H₅] + HCl. With 2 C₂H₅, a ligand is mainly bonded to a neighbouring Zn atom. By a learned potential, the surface with 2 C₂H₅ on its Zn atom and 2 Cl fewer is metastable by about 0.6 eV.", "r²SCAN+rVV10": 2.22, "HSE06-D3(BJ)": 2.2, "rev-vdW-DF2": 2.03, "RPBE": 2.19, "ωB97M-V": 2.2}], "agreement": {"margin": 0.03, "all methods but RPBE": {"on_each_member's_sign": {"agree": 2, "disagree": 0}, "on_each_pair's_order": {"agree": 0, "disagree": 0, "too_close_to_tell": 1}}, "all methods": {"on_each_member's_sign": {"agree": 2, "disagree": 0}, "on_each_pair's_order": {"agree": 0, "disagree": 0, "too_close_to_tell": 1}}, "HSE06-D3(BJ) against r²SCAN+rVV10": {"on_each_member's_sign": {"agree": 2, "disagree": 0}, "on_each_pair's_order": {"agree": 0, "disagree": 0, "too_close_to_tell": 1}, "mean_difference": -0.005, "mean_absolute_difference_as_percent_of_the_mean_size": 0.7, "mean_absolute_difference_in_changes_between_members_as_percent_of_their_mean_size": null}, "rev-vdW-DF2 against r²SCAN+rVV10": {"on_each_member's_sign": {"agree": 2, "disagree": 0}, "on_each_pair's_order": {"agree": 0, "disagree": 0, "too_close_to_tell": 1}, "mean_difference": -0.155, "mean_absolute_difference_as_percent_of_the_mean_size": 7.0, "mean_absolute_difference_in_changes_between_members_as_percent_of_their_mean_size": null}, "ωB97M-V against r²SCAN+rVV10": {"on_each_member's_sign": {"agree": 2, "disagree": 0}, "on_each_pair's_order": {"agree": 0, "disagree": 0, "too_close_to_tell": 1}, "mean_difference": -0.01, "mean_absolute_difference_as_percent_of_the_mean_size": 0.5, "mean_absolute_difference_in_changes_between_members_as_percent_of_their_mean_size": null}, "RPBE against r²SCAN+rVV10": {"on_each_member's_sign": {"agree": 2, "disagree": 0}, "on_each_pair's_order": {"agree": 0, "disagree": 0, "too_close_to_tell": 1}, "mean_difference": 0.01, "mean_absolute_difference_as_percent_of_the_mean_size": 1.8, "mean_absolute_difference_in_changes_between_members_as_percent_of_their_mean_size": null}}}, {"quantity": "the energy for the atom to leave with its ligands, in eV", "methods_and_checks": ["A model of a step in thermal atomic layer etching. Materials and reagents are varied systematically, so this pair needn't be a known or workable etch. Each value is the energy of its equation's right side less the left, so a large positive one is a very unfavourable step. What isn't in square brackets is a gas. Each gas is the one written molecule, though some would condense or form dimers, as those of Al and Ga do strongly. Plane-wave PAW DFT, with no zero-point terms. Learned potentials proposed the structures, r²SCAN+rVV10 converged them, and any other method is a single point on those. RPBE has no dispersion term, so can put a state that dispersion binds, as it does a large adsorbed molecule, far too high. This sort missed our check against the temperatures at which chlorosilanes and TiCl₄ begin to etch fluoride powders, which tests only an order. Over 17 cases, the energy of an atom's whole removal from one flat face in r²SCAN+rVV10 put 28 of 38 like pairs (74%) in the measured order, where the mark was 75% and chance gives 50%. Those cases rest on seven slabs, and no other ligand or sort of surface was tested. With two or more ligands on the atom, one search alone can miss a far lower form. "], "members": [{"member": "1", "note": "[Zn with 1 C₂H₅] → [vacancy] + ZnCl(C₂H₅). In r²SCAN+rVV10 the vacancy can heal by 0.8 eV.", "r²SCAN+rVV10": 1.83, "HSE06-D3(BJ)": 1.85, "rev-vdW-DF2": 1.46, "RPBE": 0.27, "ωB97M-V": 1.76}, {"member": "2", "note": "[Zn with 2 C₂H₅] → [vacancy] + Zn(C₂H₅)₂. With 2 C₂H₅, a ligand is mainly bonded to a neighbouring Zn atom. By a learned potential, the surface with 2 C₂H₅ on its Zn atom and 2 Cl fewer is metastable by about 0.6 eV. In r²SCAN+rVV10 the vacancy can heal by 0.8 eV.", "r²SCAN+rVV10": 1.49, "HSE06-D3(BJ)": 1.52, "rev-vdW-DF2": 1.21, "RPBE": -0.12, "ωB97M-V": 1.42}], "agreement": {"margin": 0.03, "all methods but RPBE": {"on_each_member's_sign": {"agree": 2, "disagree": 0}, "on_each_pair's_order": {"agree": 1, "disagree": 0}}, "all methods": {"on_each_member's_sign": {"agree": 1, "disagree": 1}, "on_each_pair's_order": {"agree": 1, "disagree": 0}}, "HSE06-D3(BJ) against r²SCAN+rVV10": {"on_each_member's_sign": {"agree": 2, "disagree": 0}, "on_each_pair's_order": {"agree": 1, "disagree": 0}, "mean_difference": 0.025, "mean_absolute_difference_as_percent_of_the_mean_size": 1.5, "mean_absolute_difference_in_changes_between_members_as_percent_of_their_mean_size": 2.9}, "rev-vdW-DF2 against r²SCAN+rVV10": {"on_each_member's_sign": {"agree": 2, "disagree": 0}, "on_each_pair's_order": {"agree": 1, "disagree": 0}, "mean_difference": -0.325, "mean_absolute_difference_as_percent_of_the_mean_size": 19.6, "mean_absolute_difference_in_changes_between_members_as_percent_of_their_mean_size": 26.5}, "ωB97M-V against r²SCAN+rVV10": {"on_each_member's_sign": {"agree": 2, "disagree": 0}, "on_each_pair's_order": {"agree": 1, "disagree": 0}, "mean_difference": -0.07, "mean_absolute_difference_as_percent_of_the_mean_size": 4.2, "mean_absolute_difference_in_changes_between_members_as_percent_of_their_mean_size": 0.0}, "RPBE against r²SCAN+rVV10": {"on_each_member's_sign": {"agree": 1, "disagree": 1}, "on_each_pair's_order": {"agree": 1, "disagree": 0}, "mean_difference": -1.58, "mean_absolute_difference_as_percent_of_the_mean_size": 95.5, "mean_absolute_difference_in_changes_between_members_as_percent_of_their_mean_size": 14.7}}}, {"quantity": "the energy of the whole removal from this site, in eV", "methods_and_checks": ["A model of a step in thermal atomic layer etching. Materials and reagents are varied systematically, so this pair needn't be a known or workable etch. Each value is the energy of its equation's right side less the left, so a large positive one is a very unfavourable step. What isn't in square brackets is a gas. Each gas is the one written molecule, though some would condense or form dimers, as those of Al and Ga do strongly. Plane-wave PAW DFT, with no zero-point terms. Learned potentials proposed the structures, r²SCAN+rVV10 converged them, and any other method is a single point on those. RPBE has no dispersion term, so can put a state that dispersion binds, as it does a large adsorbed molecule, far too high. This sort missed our check against the temperatures at which chlorosilanes and TiCl₄ begin to etch fluoride powders, which tests only an order. Over 17 cases, the energy of an atom's whole removal from one flat face in r²SCAN+rVV10 put 28 of 38 like pairs (74%) in the measured order, where the mark was 75% and chance gives 50%. Those cases rest on seven slabs, and no other ligand or sort of surface was tested. With two or more ligands on the atom, one search alone can miss a far lower form. "], "members": [{"member": "1", "note": "[surface] + C₂H₆ → [vacancy] + ZnCl(C₂H₅) + HCl. In r²SCAN+rVV10 the vacancy can heal by 0.8 eV.", "r²SCAN+rVV10": 4.05, "HSE06-D3(BJ)": 4.08, "rev-vdW-DF2": 3.56, "RPBE": 2.55, "ωB97M-V": 3.98}, {"member": "2", "note": "[surface] + 2 C₂H₆ → [vacancy] + Zn(C₂H₅)₂ + 2 HCl. In r²SCAN+rVV10 the vacancy can heal by 0.8 eV.", "r²SCAN+rVV10": 5.93, "HSE06-D3(BJ)": 5.94, "rev-vdW-DF2": 5.33, "RPBE": 4.35, "ωB97M-V": 5.84}], "agreement": {"margin": 0.03, "all methods but RPBE": {"on_each_member's_sign": {"agree": 2, "disagree": 0}, "on_each_pair's_order": {"agree": 1, "disagree": 0}}, "all methods": {"on_each_member's_sign": {"agree": 2, "disagree": 0}, "on_each_pair's_order": {"agree": 1, "disagree": 0}}, "HSE06-D3(BJ) against r²SCAN+rVV10": {"on_each_member's_sign": {"agree": 2, "disagree": 0}, "on_each_pair's_order": {"agree": 1, "disagree": 0}, "mean_difference": 0.02, "mean_absolute_difference_as_percent_of_the_mean_size": 0.4, "mean_absolute_difference_in_changes_between_members_as_percent_of_their_mean_size": 1.1}, "rev-vdW-DF2 against r²SCAN+rVV10": {"on_each_member's_sign": {"agree": 2, "disagree": 0}, "on_each_pair's_order": {"agree": 1, "disagree": 0}, "mean_difference": -0.545, "mean_absolute_difference_as_percent_of_the_mean_size": 10.9, "mean_absolute_difference_in_changes_between_members_as_percent_of_their_mean_size": 5.9}, "ωB97M-V against r²SCAN+rVV10": {"on_each_member's_sign": {"agree": 2, "disagree": 0}, "on_each_pair's_order": {"agree": 1, "disagree": 0}, "mean_difference": -0.08, "mean_absolute_difference_as_percent_of_the_mean_size": 1.6, "mean_absolute_difference_in_changes_between_members_as_percent_of_their_mean_size": 1.1}, "RPBE against r²SCAN+rVV10": {"on_each_member's_sign": {"agree": 2, "disagree": 0}, "on_each_pair's_order": {"agree": 1, "disagree": 0}, "mean_difference": -1.54, "mean_absolute_difference_as_percent_of_the_mean_size": 30.9, "mean_absolute_difference_in_changes_between_members_as_percent_of_their_mean_size": 4.3}}}, {"quantity": "the energy of the whole removal from the bulk crystal, in eV", "methods_and_checks": ["A model of a step in thermal atomic layer etching. Materials and reagents are varied systematically, so this pair needn't be a known or workable etch. Each value is the energy of its equation's right side less the left, so a large positive one is a very unfavourable step. What isn't in square brackets is a gas. Each gas is the one written molecule, though some would condense or form dimers, as those of Al and Ga do strongly. Plane-wave PAW DFT, with no zero-point terms. Learned potentials proposed the structures, r²SCAN+rVV10 converged them, and any other method is a single point on those. RPBE has no dispersion term, so can put a state that dispersion binds, as it does a large adsorbed molecule, far too high. This sort missed our check against the temperatures at which chlorosilanes and TiCl₄ begin to etch fluoride powders, which tests only an order. Over 17 cases, the energy of an atom's whole removal from one flat face in r²SCAN+rVV10 put 28 of 38 like pairs (74%) in the measured order, where the mark was 75% and chance gives 50%. Those cases rest on seven slabs, and no other ligand or sort of surface was tested. With two or more ligands on the atom, one search alone can miss a far lower form. "], "members": [{"member": "1", "note": "[Zn's share of the crystal] + C₂H₆ → ZnCl(C₂H₅) + HCl.", "r²SCAN+rVV10": 3.08, "HSE06-D3(BJ)": 3.08, "rev-vdW-DF2": 2.64, "RPBE": 1.82, "ωB97M-V": 3.03}, {"member": "2", "note": "[Zn's share of the crystal] + 2 C₂H₆ → Zn(C₂H₅)₂ + 2 HCl.", "r²SCAN+rVV10": 4.96, "HSE06-D3(BJ)": 4.94, "rev-vdW-DF2": 4.42, "RPBE": 3.62, "ωB97M-V": 4.88}], "agreement": {"margin": 0.03, "all methods but RPBE": {"on_each_member's_sign": {"agree": 2, "disagree": 0}, "on_each_pair's_order": {"agree": 1, "disagree": 0}}, "all methods": {"on_each_member's_sign": {"agree": 2, "disagree": 0}, "on_each_pair's_order": {"agree": 1, "disagree": 0}}, "HSE06-D3(BJ) against r²SCAN+rVV10": {"on_each_member's_sign": {"agree": 2, "disagree": 0}, "on_each_pair's_order": {"agree": 1, "disagree": 0}, "mean_difference": -0.01, "mean_absolute_difference_as_percent_of_the_mean_size": 0.2, "mean_absolute_difference_in_changes_between_members_as_percent_of_their_mean_size": 1.1}, "rev-vdW-DF2 against r²SCAN+rVV10": {"on_each_member's_sign": {"agree": 2, "disagree": 0}, "on_each_pair's_order": {"agree": 1, "disagree": 0}, "mean_difference": -0.49, "mean_absolute_difference_as_percent_of_the_mean_size": 12.2, "mean_absolute_difference_in_changes_between_members_as_percent_of_their_mean_size": 5.3}, "ωB97M-V against r²SCAN+rVV10": {"on_each_member's_sign": {"agree": 2, "disagree": 0}, "on_each_pair's_order": {"agree": 1, "disagree": 0}, "mean_difference": -0.065, "mean_absolute_difference_as_percent_of_the_mean_size": 1.6, "mean_absolute_difference_in_changes_between_members_as_percent_of_their_mean_size": 1.6}, "RPBE against r²SCAN+rVV10": {"on_each_member's_sign": {"agree": 2, "disagree": 0}, "on_each_pair's_order": {"agree": 1, "disagree": 0}, "mean_difference": -1.3, "mean_absolute_difference_as_percent_of_the_mean_size": 32.3, "mean_absolute_difference_in_changes_between_members_as_percent_of_their_mean_size": 4.3}}}]}